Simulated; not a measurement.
{"step": "AlH2(N(CH3)3)* → AlH2* + N(CH3)3*", "face": "Al₃Ti(110)", "about": "Part of a network of reactions for the thermal atomic layer deposition of Al3Ti on itself. The slab was cut from the crystal at rev-vdW-DF2's lattice (a = 3.833, c = 8.610 Å), and is 8.1 Å thick, with its lowest 57% of atoms held and Al outermost. In rev-vdW-DF2 it had the lowest surface energy of 23 endings of 9 low-index faces that aren't polar, each in its smallest cell, at chemical potentials midway between those of the film's equilibria with its two neighbouring solids. In rev-vdW-DF2's tests of this slab with Cl, CO and an adatom, a finer k-mesh than the energies' moved an energy of adsorption by up to 0.03 eV (1.9%), a wider cell (where the site was the same) by 0.007 eV (0.5%), and more held layers by 0.07 eV (4.5%), where the percentages are of those energies' mean size.", "method": "Plane-wave PAW DFT in our DFT code. rev-vdW-DF2 made the structures and vibrations, from starts that learned potentials proposed, and r²SCAN+rVV10, optB88-vdW and RPBE are single points on those structures. optB88-vdW is close kin to rev-vdW-DF2, so their agreement shows little, and RPBE has no dispersion, so it binds large fragments too weakly. A star marks what is adsorbed. Each fragment is alone in its cell on a clean face, where a film that grows is crowded and rough. Energies are electronic, with no zero-point energy unless they say so. The slab is Al66Ti18, with its lowest 48 atoms held, in a cell of 1.40 nm² by 27.5 Å, with a dipole correction. Its k-mesh is 2×2 shifted for structures and 3×3 shifted for energies, which are extrapolated from a Gaussian smearing of 0.2 eV. Each energy had a search for lower electronic states. rev-vdW-DF2's also tested for a magnet, and the other methods have spin only where it found one. Wavenumbers are with the slab held still, so by the reduced mass the stretch of a bond to one of its atoms is too low, by up to about half where that atom is much the lighter. Reactants and products are each at their lowest found, and apart, from runs that aren't among those timed here. Atoms count as bonded within 1.22 times the sum of their covalent radii plus 0.1 Å, and hollows of different stacking aren't told apart.", "search": "The learned potential PET-MAD began 18 scans and 40 guesses with the bonds half made, and refined the lowest, which it also tried at 24 other places. Another learned potential climbed from 32 copies of the lowest tops. DFT tried 3 of the lowest paths, and a lower one may exist. Moves between sites and conformers are taken to be faster than the step. One calculator jumped between all these structures, which is the likely cause of any warning on its trajectory's energy.", "known_errors": ["Against 15 barriers of small molecules on Ru, Rh, Ir and NiAl, derived from measurements (three are those of functionals that match molecular beams, one of them RPBE), the mean absolute error was 0.41 eV (46% of the mean size) in rev-vdW-DF2, 0.50 (55%) in r²SCAN+rVV10, 0.35 (39%) in optB88-vdW and 0.16 (18%) in RPBE. On average rev-vdW-DF2 put the 7 from the gas 0.56 eV (77%) too low, the 5 splittings on the surface 0.29 eV (31%) too low and the 3 recombinations 0.28 eV (22%) too high. In rev-vdW-DF2, 29 differences between them of over 0.2 eV (0.87 on average) were 58% off, and 86% had the right sign. So rev-vdW-DF2 missed our pass mark (0.2 eV and 25%, with differences under 50% off and 85% right in sign). RPBE met it. Trends between faces are barely tested. No measured case had a halogen, a precursor or a large ligand, or was on Mo or a silicide.", "In all 26 whole reactions that were checked against tabulated enthalpies (of metal halides, carbonyls and RuO₄), all four methods put the way from the gaseous precursor to the film too far uphill, by a mean 1.6 to 1.9 eV a molecule (47% to 57% of the mean size). Their spread doesn't show this error, and how it's shared among the steps is unknown.", "A random 162 steps were searched again on PET-MAD alone, about three times as hard and from another seed. In rev-vdW-DF2 its top was over 0.1 eV lower (about 14% of a typical barrier) in 24, and that much higher in 11. Only 10 of the lower ones were converged saddles that lead to the products, and those were at most 0.5 eV lower.", "As a test of the program alone, VASP made r²SCAN+rVV10 single points on the same structures for 1099 steps of smaller fragments without spin. Its barriers differed from our DFT code's by a mean 0.004 eV (0.6% of their mean size), and by at most 0.03."], "outcome": "The top is a saddle that was converged on DFT's forces, with a negative curvature along its mode. DFT relaxations from its two sides gave the structures before and after it. Those could stop at 0.05 eV/Å, so either may be a shelf and no true minimum.", "top_above_the_reactants_eV": {"rev-vdW-DF2": 0.59, "r²SCAN+rVV10": 0.73, "optB88-vdW": 0.55, "RPBE": 0.49, "range": "0.24 eV, 41% of their mean size (0.18 eV without RPBE)"}, "reaction_energy_eV": {"rev-vdW-DF2": 0.1, "r²SCAN+rVV10": 0.18, "optB88-vdW": 0.07, "RPBE": 0.12, "range": "0.11 eV, 94% of their mean size (0.11 eV without RPBE)", "signs": "agree"}, "rates": {"about": "By transition-state theory, at kT/h over the highest in free energy of the top and the two sides, with no tunnelling, diffusion or count of equivalent paths. Where two fragments meet, a constant is per site, and is to be multiplied by both coverages. The adsorbate's atoms vibrate harmonically on a rigid slab, with imaginary modes and those under 50 cm⁻¹ raised to that, which understates the entropy of what is loosely bound.", "°C": [200, 300, 400], "forward": {"rev-vdW-DF2_zero_point_change_to_the_top_eV": -0.04, "rev-vdW-DF2_prefactor_over_the_top_at_300_°C_per_s": "1.6e+13", "log10_rate_constant_per_s": {"rev-vdW-DF2": [7.3, 8.4, 9.1], "r²SCAN+rVV10": [5.8, 7.1, 8.1], "optB88-vdW": [7.8, 8.8, 9.5], "RPBE": [8.4, 9.3, 9.9], "range": [2.6, 2.2, 1.8], "range_without_RPBE": [2.0, 1.7, 1.4]}}, "backward": {"rev-vdW-DF2_zero_point_change_to_the_top_eV": -0.01, "rev-vdW-DF2_prefactor_over_the_top_at_300_°C_per_s": "5.8e+12", "log10_rate_constant_per_s": {"rev-vdW-DF2": [7.6, 8.5, 9.2], "r²SCAN+rVV10": [6.9, 8.0, 8.7], "optB88-vdW": [7.8, 8.7, 9.3], "RPBE": [8.9, 9.6, 10.1], "range": [2.0, 1.6, 1.4], "range_without_RPBE": [0.9, 0.7, 0.6]}}}, "in_rev-vdW-DF2": {"apart": {"AlH2(N(CH3)3)*": "Al to 4 Al and 1 Ti; H to 1 Al (×2)", "AlH2*": "Al to 3 Al and 1 Ti; H to 1 Al", "N(CH3)3*": "N to 1 Al"}, "along_the_path": {"before": {"eV_against_the_top_on_the_structures_mesh": -0.6, "parting_Al1–N6_Å": 2.1, "bonded": "Al to 4 Al and 1 Ti; H to 1 Al (×2)"}, "top": {"eV_against_the_top_on_the_structures_mesh": 0.0, "parting_Al1–N6_Å": 3.05, "bonded": "Al to 3 Al and 1 Ti; H to 1 Al"}, "after": {"eV_against_the_top_on_the_structures_mesh": -0.22, "parting_Al1–N6_Å": 3.61, "bonded": "Al to 3 Al and 1 Ti; N to 1 Al; H to 1 Al"}}, "at_the_top": {"bonds_to_the_slab_Å": {"Al1–Al(s)": [2.65, 2.82, 3.02], "Al1–Ti(s)": [2.67], "H15–Al(s)": [1.74]}, "own_bonds_Å": {"C2–N6": 1.47, "N6–C7": 1.47, "N6–C11": 1.47, "Al1–H15": 1.81, "Al1–H16": 1.6}, "bader_charge_e": -0.56, "bader_charges_e": {"Al1": 1.01, "C2": 0.32, "N6": -0.98, "C7": 0.3, "C11": 0.32}, "work_function_eV": {"clean": 4.3, "with_it": 3.94}, "d_band_centre_of_the_bonded_atoms_when_clean_eV": 1.23, "largest_move_of_a_slab_atom_Å": 0.16, "wavenumbers_cm-1": "44i 40 56 79 105 137 148 201 262 266 292 307 388 410 413 428 542 586 811 1006 1010 1031 1079 1080 1081 1175 1238 1245 1334 1384 1387 1421 1423 1425 1432 1448 1451 1454 1810 2848 2856 2863 2959 2963 2989 3008 3016 3038", "structure_Å": "Al1 0.00 0.00 1.37; C2 -2.51 1.25 3.65; H3 -2.22 0.20 3.79; H4 -3.31 1.30 2.89; H5 -2.91 1.65 4.60; N6 -1.35 2.03 3.19; C7 -1.72 3.44 3.00; H8 -2.55 3.52 2.28; H9 -2.04 3.90 3.96; H10 -0.86 4.00 2.61; C11 -0.27 1.96 4.18; H12 0.60 2.52 3.82; H13 0.03 0.91 4.34; H14 -0.59 2.39 5.15; H15 1.18 1.33 1.72; H16 -0.14 -0.68 2.81; Ti(s) -0.22 -0.27 -1.28; Al(s) 1.25 1.97 0.11; Al(s) 1.16 -2.41 -0.03; Al(s) -1.57 1.88 -0.03"}}, "run_times": ["a search for a fragment's poses with the learned potential PET-MAD (100 atoms): 807 s on 16 vCPUs (AMD EPYC).", "a search for a step's saddles with the learned potential PET-MAD (100 atoms): 1,883 s on 16 vCPUs (Intel Xeon).", "rev-vdW-DF2 search for a saddle and its ends in our DFT code, with the learned potential PET-MAD choosing the steps, 2 runs (100 atoms): 433 to 1,297 s each on 16 vCPUs (AMD EPYC, Intel Xeon).", "rev-vdW-DF2 relaxation of a slab in our DFT code (84 atoms): 22 s on 16 vCPUs (AMD EPYC).", "rev-vdW-DF2 single point on a slab in our DFT code, with a search for lower electronic states, 3 runs (84 to 100 atoms): 15 to 220 s each on 16 vCPUs (AMD EPYC).", "r²SCAN+rVV10 single point on a slab in our DFT code, with a search for lower electronic states, 2 runs (84 to 100 atoms): 85 to 133 s each on 16 vCPUs (AMD EPYC).", "optB88-vdW single point on a slab in our DFT code, with a search for lower electronic states, 2 runs (84 to 100 atoms): 29 to 77 s each on 16 vCPUs (AMD EPYC, Intel Xeon).", "RPBE single point on a slab in our DFT code, with a search for lower electronic states, 2 runs (84 to 100 atoms): 21 to 49 s each on 16 vCPUs (AMD EPYC).", "searches for saddles and their ends with a learned potential, and not DFT (100 atoms): 11 s on one shared H100.", "rev-vdW-DF2 force constants of an adsorbate by finite differences in our DFT code, 3 runs (100 atoms): 350 to 1,511 s each on 16 vCPUs (AMD EPYC, Intel Xeon)."]}